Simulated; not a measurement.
{"formula": "PrMo2Si2C", "space_group": "P4/mmm", "property": "optical response and colour of a metal", "method": {"name": "r²SCAN", "program": "our DFT code", "known_error": "In our tests on 21 metals, its reflectance near 633 nm missed the measured one by 4 percentage points in the median, but by 19 to 28 in copper, TiN and AuAl₂, and in an earlier test by 38 in VN."}, "notes": ["The spectrum is that of independent particles, without local fields or spin–orbit coupling. The free electrons' damping isn't calculated, but taken as 0.1 eV. The transitions between bands are smeared by 0.1 eV, and their lifetimes, which would smooth peaks and dips, are left out.", "A reflectance is a flat surface's at normal incidence, and the colour is that of its mirror reflection in daylight. They and ε are means over polarisations. The film is free-standing and has that mean ε, and the sunlight is AM1.5G. The sphere is far smaller than the wavelength, and a value for a range is a mean over photon energy. The dip is the lowest clear local minimum from 390 to 750 nm, and its place is only rough.", "The 4f electrons of Pr are held in the core, so every transition from or to them is missing.", "The lowest plasmon is taken as the first energy at which ε₁ rises through zero with an ε₂ under 2, or under 5 if that zero is sharp. The strongest peak of energy loss can lie far higher. Over 8 eV ε₁ often grazes zero, so the plasmon can be many eV wide, and another zero could have counted. Its energy hasn't been tested against measurement.", "The remaining notes are on the crystal's structure and ground state.", "Pr is calculated as trivalent, with its 4f electrons held in the core, so their moment and levels are left out. Its PAW file is pslibrary's, regenerated with an added f projector that was set by agreement with VASP."], "values": {"unscreened_plasma_energy_of_free_electrons_eV": 3.9, "least_unscreened_plasma_energy_over_polarisations_eV": 3.69, "polarisation_of_plasmon_and_onset": "none, as they are those of the mean ε", "lowest_plasmon_eV": 17.64, "interband_onset_eV": null, "reflectance_percent": {"450 nm": 45, "550 nm": 50, "633 nm": 55, "650 nm": 55}, "permittivity_at_633_nm": {"ε1": 0.88, "ε2": 22}, "dip_in_reflectance": {"wavelength_nm": 450, "reflectance_percent": 45}, "interband_ε2": {"0.5 eV": 44, "0.75 eV": 33, "1 eV": 30, "1.25 eV": 26, "1.5 eV": 24, "2 eV": 21, "3 eV": 17, "5 eV": 9.5}, "colour_CIELAB": {"L*": 76, "a*": 3, "b*": 5, "C*": 6}, "sunlight_absorbed_by_an_opaque_piece_percent": 45, "daylight_through_a_10_nm_film_percent": 25, "width_of_hyperbolic_range_eV": 0.0, "absorption_of_a_small_sphere_in_water_um2_per_um3": {"400 to 700 nm": 13, "700 to 1350 nm": 5.1}, "mean_interband_ε2_from_800_to_2500_nm": 30}, "structure": {"cell": {"a": 4.222, "c": 5.448}, "sites": [["Pr", "1a", 0, 0, 0], ["Mo", "2e", 0, 0.5, 0.5], ["Si", "2h", 0.5, 0.5, 0.2228], ["C", "1b", 0, 0, 0.5]], "relaxed_in": "r²SCAN", "starting_structure": "a measured one from the Crystallography Open Database"}, "ground_state": {"method": "r²SCAN", "program": "our DFT code", "energy_above_hull_meV_per_atom": 0, "magnetic_order_without_4f_moments": "none"}, "notes_on_the_results": {"notes": ["The free electrons' plasma energy is 3.90 eV (4.0 across c and 3.7 along c). The mean ε₁ first rises through zero at 1.09 eV, but with an ε₂ of 29 that is too damped to count as a plasmon. The lowest zero that is sharp, or has little loss, is the plasmon at 17.64 eV.", "The mean ε₂ of the transitions between bands is already over 1 at 0.3 eV, the lowest energy that is looked at, so no onset is given. A clear window, in which it stays under 1 just above the plasmon, is looked for only where the plasmon lies under 5 eV.", "At 633 nm, by axis, ε is 2.6 + 22i across c and −2.6 + 22i along c. Depending on the polarisation, it reflects 53% across c and 58% along c, a contrast of 5 points.", "The absorption of a small sphere of it in water has no strong, clear peak between 0.5 and 5 eV, but rises to 48 μm² per μm³ by 5 eV. The sphere's plasmon needs ε₁ near −3.5 and a small ε₂.", "From 4.18 eV to 4.87 eV, ε₁ is negative for one polarisation and positive for another, and that is the widest of several such stretches. But to count as hyperbolic it has to be larger in size than ε₂ in both, and no such range is 0.05 eV wide. Within that stretch it comes nearest at 4.42 eV, where ε is −1.7 + 11i across c and 1.7 + 11i along c."]}, "run_times": {"this_property": ["Our DFT code, r²SCAN single point with independent-particle optics (6 atoms, 600 k-points, 45 empty bands): 6.5 min on 4 vCPUs (AMD EPYC)."]}}